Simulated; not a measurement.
{"formula": "Ag4CdSi2S7", "space_group": "Cc", "property": "self-trapping of a carrier as a small polaron", "of": {"carrier": "electron"}, "method": {"name": "r²SCAN supercell at one k-point, searched from several distortions in PBEsol, with the carrier's self-interaction avoided by taking its energy from an orbital of the distorted, neutral cell and its forces from a run with a twentieth of it, and corrected for the cell's size", "program": "VASP 6.6.1, with our DFT code for the permittivities, and pydefect 0.10.1 for the correction", "known_error": "In 34 cases in oxides and halides, of which only three were free holes, it agreed with measurement on whether a carrier traps itself."}, "notes": ["Only a few of the crystal's bonds and sites were distorted, so a trap elsewhere isn't ruled out.", "The remaining notes are on the crystal's structure and ground state.", "r²SCAN puts Cu's and Ag's filled d levels too high, so such a compound's gap is typically 0.6 to 1.1 eV too narrow, and can close."], "structure": {"cell": {"a": 17.219, "b": 6.712, "c": 10.566, "beta": 93.35}, "sites": [["Ag", "4a", 0, 0.1034, 0], ["Ag", "4a", 0.0675, 0.2875, 0.3618], ["Ag", "4a", 0.219, 0.3033, 0.077], ["Ag", "4a", 0.2705, 0.1688, 0.46], ["Cd", "4a", 0.426, 0.1659, 0.1719], ["Si", "4a", 0.1362, 0.1856, 0.7157], ["Si", "4a", 0.3457, 0.3276, 0.7883], ["S", "4a", 0.0475, 0.3237, 0.8185], ["S", "4a", 0.1088, 0.1121, 0.1717], ["S", "4a", 0.1591, 0.3472, 0.5535], ["S", "4a", 0.2416, 0.1769, 0.8528], ["S", "4a", 0.3173, 0.3661, 0.2633], ["S", "4a", 0.3861, 0.1952, 0.6218], ["S", "4a", 0.4312, 0.2795, 0.9381]], "relaxed_in": "r²SCAN", "starting_structure": "a guess, made by putting other elements into another crystal's structure, and relaxing or resizing it with learned potentials"}, "values": {"trapping_energy_eV": 0.0}, "ground_state": {"method": "r²SCAN", "program": "our DFT code", "energy_above_hull_meV_per_atom": 5, "magnetic_order": "none"}, "notes_on_the_results": {"notes": ["The supercell has 84 atoms, and its images lie 10.6 Å apart. In that cell, at one mean-value k-point, away from Γ, VASP relaxed four starting distortions with PBEsol, in which none bound the electron, and then the likeliest that hadn't stayed localised with r²SCAN. In r²SCAN, at that k-point, the undistorted cell's lowest empty orbital is 50% on S, 23% on Ag, 16% on Cd and 11% on Si, counting only what lies within spheres about the atoms, which would miss much of it if it is s-like.", "No self-trapped electron was found. Held on a single Cd (one with 4 S neighbours), it costs 0.48 eV more than a free electron at the conduction-band bottom, and is on the verge of spreading out. So the trapping energy is given as 0. A large polaron, wider than the cell, isn't ruled out.", "A starting distortion around a single atom was calculated for Cd, Si and Ag, and for no other element. A lower state may have been missed, since the starting structures covered one of the four sites of Ag."]}, "run_times": {"this_property": ["Our DFT code, r²SCAN single point (28 atoms, 24 k-points): 44 s on 4 vCPUs (AMD EPYC).", "Our DFT code, r²SCAN DFPT Γ-point phonons, permittivity and Born charges with their ground state (28 atoms, 24 k-points, further k-points of its own for the field's response): 5.5 min on 16 vCPUs (AMD EPYC).", "pydefect, finite-size charge corrections, 2 runs: 4 to 5 s each on 4 vCPUs (Intel Xeon)."]}}